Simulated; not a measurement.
{"material": "amorphous SiO₂/largely crystalline HfO₂ with an oxide layer of 75% V and 25% Sn", "family": "dipole layers between amorphous silica and largely crystalline hafnia", "design": {"dopant": "Sn", "codopant": "V", "share": 75}, "added_cations_1e14_per_cm2": {"Sn": 1.81, "V": 5.44}, "method": "Learned potentials made this structure. NEP89 quenched the two films, and PET-MAD relaxed them, and then, with every mass set to 25 u, melted the middle of the stack at 5000 K, held it at 3200 K for 4.5 ps, cooled it to 1400 K in 9 ps and then to 100 K, and relaxed it. r²SCAN at 500 eV (PAW, Γ point, dipole correction) then relaxed it for up to 12 steps, towards 0.12 eV/Å. Atoms tagged 0 stayed where the potentials put them, and those tagged 2 moved as one body. The undoped stacks' and crystalline oxides' values were calculated beforehand in the DFT code, with the same PAW files. A threshold shift is the vacuum step of a blank, which is the same stack with a layer of HfO₂, less this stack's.", "check_against_measurements": "This method missed its check: for six elements, differences between mean shifts were 0.32 V off, where 0.25 was allowed and predicting no change gives 0.44. That supports a large change's direction, and not its size. The other quantities are unchecked. No measured shift was compared for Sn. No measured shift was compared for V.", "limits": "There is no silicon channel, gate metal or fixed charge, and the layer was put at the interface by hand. The potentials have no explicit long-range electrostatics. PET-MAD's energies favour large dipoles more than r²SCAN's do, so it probably exaggerates differences between layers. The slab's free faces can set its gap. The melt's height is fixed by an assumed volume for each oxide, which the added thickness mostly repeats.", "note": "This is one small glass. Its step scatters from glass to glass by 0.6 to 1.2 V, depending on the layer, so only the mean of many is a prediction. A state's shares are as the DFT code divides it among the atoms, and another division would give other shares.", "zero_of_the_shifts": "The blank only adds HfO₂ to HfO₂, which should shift nothing, yet its vacuum step lies 0.26 ± 0.05 V from that of the stack with no layer, for an unknown cause. So the zero of these shifts is unsure by about that much, and those from the blank were mostly more negative than the measured ones. This layer's mean shift is negative from the blank and positive from the stack with no layer, so the calculation doesn't show which way it moves a threshold.", "threshold_shift_of_all_cells_V": {"mean": -0.144, "standard_error": 0.078, "cells": 119, "mean_from_the_stack_with_no_layer": 0.134}, "r2SCAN": {"vacuum_step_hafnia_less_silica_eV": -2.254, "slab_gap_eV": 2.079, "highest_filled_state_shares": {"O": 0.96, "Si": 0.0, "Hf": 0.03, "V": 0.01, "Sn": 0.0}, "lowest_empty_state_shares": {"O": 0.23, "Si": 0.0, "Hf": 0.03, "V": 0.74, "Sn": 0.0}, "threshold_shift_V": 0.559, "largest_force_left_eV_per_angstrom": 0.09, "dopants": {"Sn": {"effective_coordination_number": 5.24, "oxygen_bond_angstrom": 2.039, "share_of_its_oxygens_on_Si": 0.18, "share_of_its_oxygens_on_Hf": 0.82}, "V": {"effective_coordination_number": 3.75, "oxygen_bond_angstrom": 1.719, "share_of_its_oxygens_on_Si": 0.19, "share_of_its_oxygens_on_Hf": 0.57}}, "Si_O_Si_bridges": 44, "oxygens_on_one_Si": 8, "O_O_bonds": 0}, "structure_from_the_learned_potentials": {"cell_angstrom": [10.5, 10.5, 30.0], "elements": "O O O O O Si Si O O O O O O O Si O O Si O O O Si Si Si Si O O Si O O O Si O Si O O O O O O O Si O O O Si O Si O O Si Si O O Si O Si O O Si Si O O O Si O Si O O Si O Si O O O O Hf Hf O Hf Hf O O O O O O O O Hf O O Hf Hf O Hf O Hf Hf O O O Hf O Hf Hf O Hf O Hf O O O O Hf O Hf Hf O Hf O Hf O Hf O O O O O O O O O O O O O O O Hf Hf Hf O O O O V O V O O O O O O Sn V O O V Sn O O O O O O O V V O", "tags": "000100001100000111100001011101001111100100100110101111101101001110011110211212212211111222212122211111211222112122121222111211122212112221212112111111111111111111111111111", "positions_angstrom": [[8.595, 2.858, 5.294], [7.49, 2.323, 7.604], [4.572, 2.184, 7.888], [1.839, 8.597, 12.908], [8.938, 7.068, 8.545], [7.246, 3.088, 6.195], [4.482, 1.883, 6.299], [7.182, 4.684, 6.477], [7.562, 3.051, 11.706], [5.1, 0.003, 9.396], [0.291, 10.341, 7.958], [3.583, 8.041, 5.842], [9.866, 8.601, 6.252], [5.073, 6.066, 6.406], [10.054, 2.414, 5.896], [9.875, 4.456, 11.57], [1.588, 5.695, 12.107], [4.565, 1.579, 9.397], [3.003, 1.058, 9.672], [5.875, 2.416, 5.615], [7.478, 7.368, 6.444], [3.532, 6.531, 6.446], [8.811, 2.454, 8.526], [3.285, 8.552, 12.17], [6.568, 6.095, 6.98], [8.698, 3.752, 9.411], [10.054, 7.059, 11.277], [4.193, 3.522, 14.023], [2.935, 6.519, 7.966], [3.323, 5.119, 10.195], [10.207, 0.818, 5.558], [3.209, 9.513, 6.429], [3.325, 2.237, 14.426], [9.215, 8.409, 11.167], [10.338, 8.389, 14.742], [7.191, 4.469, 18.853], [8.981, 1.144, 9.45], [2.65, 5.409, 5.632], [6.499, 6.269, 8.601], [5.244, 2.493, 10.555], [4.184, 0.282, 6.054], [2.167, 3.931, 6.173], [0.884, 5.578, 9.576], [8.343, 9.506, 8.071], [10.048, 2.59, 7.506], [7.696, 6.729, 9.607], [7.029, 6.179, 16.999], [9.527, 10.202, 8.968], [7.662, 5.582, 10.744], [0.786, 3.398, 5.47], [3.163, 5.57, 11.782], [1.359, 8.973, 14.406], [10.052, 9.404, 10.233], [3.838, 7.024, 12.095], [0.339, 5.682, 11.112], [2.064, 4.099, 7.808], [3.518, 9.993, 9.446], [3.091, 9.005, 10.626], [1.741, 9.798, 5.834], [8.415, 4.172, 10.938], [8.673, 8.107, 7.276], [3.147, 9.31, 8.032], [2.275, 8.187, 15.476], [4.259, 9.62, 12.936], [5.788, 10.106, 13.212], [3.262, 2.797, 5.768], [2.335, 5.307, 8.878], [7.736, 8.082, 10.527], [6.278, 0.698, 12.121], [6.135, 2.314, 11.942], [9.07, 9.164, 12.588], [0.245, 10.005, 6.368], [3.946, 2.654, 24.64], [5.053, 2.655, 21.043], [7.651, 6.226, 20.74], [1.504, 2.654, 24.7], [6.388, 9.727, 19.364], [2.653, 4.403, 24.274], [9.154, 7.903, 22.686], [0.994, 9.722, 19.084], [0.065, 6.152, 23.176], [9.194, 9.658, 24.636], [4.961, 6.078, 20.775], [2.377, 8.095, 18.716], [4.729, 5.729, 17.712], [5.039, 9.6, 21.04], [10.391, 1.171, 19.145], [9.194, 2.657, 24.638], [6.752, 2.655, 24.693], [2.652, 0.903, 24.274], [6.433, 0.905, 22.875], [6.136, 0.379, 14.62], [7.899, 4.404, 24.267], [6.201, 2.552, 19.225], [1.504, 9.651, 24.699], [0.067, 2.655, 23.17], [9.156, 0.911, 22.682], [8.906, 0.97, 20.56], [3.502, 4.315, 20.631], [4.991, 0.812, 19.139], [7.984, 8.522, 15.652], [7.514, 0.952, 19.068], [2.653, 7.902, 24.276], [2.126, 2.724, 16.894], [8.893, 7.952, 20.592], [5.315, 6.155, 23.166], [6.429, 4.405, 22.876], [7.9, 7.904, 24.268], [6.472, 9.935, 17.227], [3.196, 4.35, 17.302], [3.906, 0.905, 22.688], [9.609, 6.614, 16.891], [6.753, 6.156, 24.691], [3.946, 9.657, 24.645], [3.701, 0.834, 20.645], [3.904, 7.909, 22.689], [3.597, 7.934, 20.462], [7.902, 0.905, 24.265], [1.181, 0.904, 22.884], [0.068, 9.652, 23.169], [10.252, 6.035, 21.04], [8.7, 4.556, 20.598], [7.75, 2.754, 20.714], [5.315, 2.655, 23.167], [7.781, 9.701, 20.858], [8.614, 4.038, 16.328], [2.236, 1.155, 19.246], [1.179, 4.406, 22.888], [1.506, 6.152, 24.706], [3.949, 6.155, 24.642], [10.274, 9.765, 20.952], [6.754, 9.656, 24.694], [1.872, 5.766, 17.475], [7.493, 7.98, 19.017], [9.151, 4.411, 22.683], [3.902, 4.409, 22.686], [9.194, 6.154, 24.647], [10.331, 2.731, 21.021], [1.181, 7.899, 22.887], [3.381, 8.602, 17.021], [5.315, 9.656, 23.17], [6.179, 6.384, 19.066], [6.588, 8.697, 13.263], [6.431, 7.906, 22.877], [1.346, 0.08, 14.565], [5.986, 2.125, 17.03], [1.18, 2.41, 19.814], [9.689, 4.898, 18.809], [9.518, 8.245, 16.33], [6.218, 5.778, 14.495], [4.843, 7.631, 15.842], [4.096, 0.011, 16.283], [2.483, 9.635, 20.667], [1.705, 3.99, 19.303], [2.433, 2.559, 21.158], [2.387, 1.128, 15.846], [5.764, 0.605, 16.316], [4.908, 8.174, 18.867], [10.438, 7.873, 19.29], [8.188, 8.247, 13.822], [0.892, 6.104, 19.179], [4.246, 4.477, 15.441], [5.556, 2.945, 13.319], [8.395, 6.727, 13.52], [1.961, 10.142, 17.303], [4.283, 3.608, 18.919], [9.927, 9.426, 17.399], [2.48, 6.148, 20.491], [5.497, 6.064, 15.876], [8.487, 5.192, 17.369], [3.68, 4.483, 12.83]]}, "structure_after_r2SCAN": {"cell_angstrom": [10.5, 10.5, 30.0], "elements": "O O O O O Si Si O O O O O O O Si O O Si O O O Si Si Si Si O O Si O O O Si O Si O O O O O O O Si O O O Si O Si O O Si Si O O Si O Si O O Si Si O O O Si O Si O O Si O Si O O O O Hf Hf O Hf Hf O O O O O O O O Hf O O Hf Hf O Hf O Hf Hf O O O Hf O Hf Hf O Hf O Hf O O O O Hf O Hf Hf O Hf O Hf O Hf O O O O O O O O O O O O O O O Hf Hf Hf O O O O V O V O O O O O O Sn V O O V Sn O O O O O O O V V O", "tags": "000100001100000111100001011101001111100100100110101111101101001110011110211212212211111222212122211111211222112122121222111211122212112221212112111111111111111111111111111", "positions_angstrom": [[8.595, 2.858, 5.294], [7.49, 2.323, 7.604], [4.572, 2.184, 7.888], [1.94, 8.457, 12.834], [8.938, 7.068, 8.545], [7.246, 3.088, 6.195], [4.482, 1.883, 6.299], [7.182, 4.684, 6.477], [7.618, 3.01, 11.711], [5.181, -0.053, 9.307], [0.291, 10.341, 7.958], [3.583, 8.041, 5.842], [9.866, 8.601, 6.252], [5.073, 6.066, 6.406], [10.054, 2.414, 5.896], [9.898, 4.449, 11.572], [1.629, 5.658, 12.099], [4.629, 1.514, 9.363], [3.099, 0.976, 9.738], [5.875, 2.416, 5.615], [7.478, 7.368, 6.444], [3.532, 6.531, 6.446], [8.811, 2.454, 8.526], [3.402, 8.416, 12.13], [6.568, 6.095, 6.98], [8.717, 3.755, 9.41], [10.1, 7.054, 11.265], [4.178, 3.293, 13.919], [2.935, 6.519, 7.966], [3.334, 5.055, 10.17], [10.207, 0.818, 5.558], [3.209, 9.513, 6.429], [3.325, 1.992, 14.315], [9.241, 8.388, 11.157], [10.428, 8.034, 14.643], [7.191, 4.13, 18.756], [8.979, 1.144, 9.45], [2.65, 5.409, 5.632], [6.499, 6.269, 8.601], [5.351, 2.402, 10.513], [4.184, 0.282, 6.054], [2.167, 3.931, 6.173], [0.897, 5.587, 9.578], [8.343, 9.506, 8.071], [10.048, 2.59, 7.506], [7.701, 6.715, 9.604], [7.043, 5.824, 16.897], [9.527, 10.202, 8.968], [7.678, 5.562, 10.74], [0.786, 3.398, 5.47], [3.195, 5.458, 11.764], [1.425, 8.704, 14.342], [10.05, 9.416, 10.243], [3.937, 6.876, 12.109], [0.369, 5.668, 11.115], [2.064, 4.099, 7.808], [3.609, 9.926, 9.438], [3.262, 8.868, 10.586], [1.741, 9.798, 5.834], [8.441, 4.158, 10.939], [8.673, 8.107, 7.276], [3.147, 9.31, 8.032], [2.351, 7.902, 15.392], [4.347, 9.51, 12.903], [5.886, 9.975, 13.142], [3.262, 2.797, 5.768], [2.335, 5.307, 8.878], [7.756, 8.061, 10.539], [6.397, 0.576, 12.068], [6.226, 2.198, 11.892], [9.117, 9.081, 12.618], [0.245, 10.005, 6.368], [3.925, 2.306, 24.552], [5.031, 2.312, 20.953], [7.641, 5.881, 20.652], [1.484, 2.305, 24.613], [6.386, 9.394, 19.285], [2.633, 4.054, 24.187], [9.133, 7.554, 22.598], [1.022, 9.386, 18.983], [0.044, 5.804, 23.088], [9.174, 9.31, 24.549], [4.949, 5.744, 20.678], [2.383, 7.744, 18.606], [4.717, 5.477, 17.6], [5.026, 9.258, 20.956], [10.387, 0.849, 19.057], [9.173, 2.309, 24.551], [6.732, 2.307, 24.606], [2.632, 0.554, 24.186], [6.413, 0.557, 22.788], [6.254, 0.209, 14.568], [7.879, 4.056, 24.18], [6.197, 2.226, 19.153], [1.483, 9.303, 24.611], [0.046, 2.306, 23.082], [9.136, 0.563, 22.595], [8.901, 0.625, 20.468], [3.486, 3.982, 20.547], [4.978, 0.477, 19.055], [8.062, 8.258, 15.609], [7.509, 0.618, 18.989], [2.632, 7.553, 24.188], [2.226, 2.411, 16.816], [8.88, 7.608, 20.502], [5.294, 5.807, 23.078], [6.409, 4.057, 22.789], [7.88, 7.556, 24.18], [6.48, 9.607, 17.152], [3.224, 4.069, 17.197], [3.885, 0.557, 22.601], [9.613, 6.261, 16.782], [6.733, 5.807, 24.604], [3.926, 9.309, 24.558], [3.69, 0.489, 20.559], [3.884, 7.56, 22.601], [3.59, 7.589, 20.361], [7.882, 0.557, 24.178], [1.161, 0.556, 22.797], [0.048, 9.304, 23.082], [10.244, 5.674, 20.953], [8.687, 4.213, 20.51], [7.737, 2.415, 20.636], [5.295, 2.306, 23.079], [7.779, 9.357, 20.776], [8.662, 3.697, 16.23], [2.225, 0.821, 19.18], [1.159, 4.057, 22.801], [1.485, 5.804, 24.619], [3.928, 5.807, 24.555], [10.268, 9.43, 20.853], [6.733, 9.307, 24.606], [1.835, 5.41, 17.385], [7.485, 7.639, 18.933], [9.13, 4.062, 22.596], [3.881, 4.06, 22.598], [9.174, 5.806, 24.56], [10.313, 2.389, 20.944], [1.161, 7.551, 22.8], [3.446, 8.302, 16.946], [5.294, 9.307, 23.083], [6.177, 6.046, 18.965], [6.634, 8.535, 13.192], [6.41, 7.558, 22.789], [1.314, -0.203, 14.583], [5.98, 1.831, 16.983], [1.169, 2.074, 19.761], [9.678, 4.563, 18.719], [9.607, 7.897, 16.215], [6.26, 5.524, 14.368], [4.922, 7.364, 15.733], [4.158, -0.293, 16.11], [2.478, 9.279, 20.576], [1.686, 3.64, 19.218], [2.416, 2.222, 21.093], [2.463, 0.838, 15.752], [5.812, 0.312, 16.251], [4.91, 7.861, 18.779], [10.446, 7.525, 19.23], [8.224, 8.076, 13.769], [0.876, 5.758, 19.084], [4.269, 4.23, 15.342], [5.569, 2.765, 13.259], [8.423, 6.571, 13.393], [2.086, 9.85, 17.256], [4.295, 3.336, 18.838], [10.071, 9.05, 17.296], [2.462, 5.806, 20.388], [5.524, 5.784, 15.746], [8.502, 4.851, 17.268], [3.65, 4.286, 12.759]]}, "run_times": ["melt and quench of 2 cells with the learned potential PET-MAD, 64 runs (171 atoms): 2,137 to 6,844 s each on 4 vCPUs (AMD EPYC, Intel Xeon).", "r²SCAN relaxation, 128 runs (171 atoms): 112 to 1,856 s each on 16 vCPUs (AMD EPYC, Intel Xeon).", "HSE06 single point, 4 runs (171 atoms): 634 to 1,281 s each on 16 vCPUs (AMD EPYC, Intel Xeon)."]}